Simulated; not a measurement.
{"formula": "SrCaRh2Zn", "space_group": "Imm2", "property": "plasma frequency and Fermi velocity", "method": {"name": "r²SCAN", "program": "The DFT code and BoltzTraP2 26.3.1", "known_error": "In our tests on 28 metals, its plasma frequencies missed the measured ones by 13% in the median and were mostly too high, most of all in the magnets Fe and FeSn, at 1.7 and 2.6 times the measured."}, "notes": ["BoltzTraP2 interpolated the bands from 820 irreducible k-points. The sums over the Fermi surface are at 300 K, without spin–orbit coupling. The plasma frequency is Drude's, unscreened. All electrons are taken to have one mean free path λ, which isn't calculated. Correlations that make electrons heavier are left out."], "structure": {"cell": {"a": 4.12, "b": 5.752, "c": 8.957}, "sites": [["Sr", "2a", 0, 0, 0], ["Ca", "2a", 0, 0, 0.4027], ["Rh", "4d", 0, 0.2611, 0.7039], ["Zn", "2b", 0, 0.5, 0.1989]], "relaxed_in": "r²SCAN", "starting_structure": "a calculated one from the Open Quantum Materials Database"}, "values": {"plasma_frequency_eV": 3.56, "rms_fermi_velocity_1e5_m_per_s": 5.1, "resistivity_times_mean_free_path_1e-16_ohm_m2": 20.9, "lowest_plasma_frequency_eV": 2.9, "highest_plasma_frequency_eV": 4.03, "resistivity_times_mean_free_path_along_best_axis_1e-16_ohm_m2": 16.9, "resistivity_times_mean_free_path_along_worst_axis_1e-16_ohm_m2": 29.8}, "ground_state": {"method": "r²SCAN", "program": "dft", "energy_above_hull_meV_per_atom": 30, "magnetic_order": "none"}, "notes_on_the_results": {"notes": ["The plasma frequency is 4.03 eV along b, 3.66 along a and 2.90 along c, with a root mean square of 3.56. On their own k-mesh, these sums have 0.40 states per eV and atom at the Fermi level.", "The resistivity times λ is 16.9 × 10⁻¹⁶ Ω m² along b, 19.5 along a and 29.8 along c, with a harmonic mean of 20.9."]}, "run_times": {"this_property": ["r²SCAN single point with band energies, 4 runs (5 atoms, 576 k-points): from 24 s (bands at 136 k-points) to 40 s (bands at 320 k-points) on 4 vCPUs (AMD EPYC), summing to 2.1 min.", "r²SCAN single point with band energies (5 atoms, 576 k-points, bands at 820 k-points): 18 s on 16 vCPUs (AMD EPYC).", "BoltzTraP2, band interpolation and Boltzmann transport, 3 runs (5 atoms, 5 bands): from 8 s (331 irreducible k-points) to 10 s (820 irreducible k-points) on 4 vCPUs (Intel Xeon), summing to 28 s.", "Together these used 15 vCPU-minutes."]}}